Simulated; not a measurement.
{"formula": "V4InC2S", "space_group": "P-6m2", "property": "electric field gradients and quadrupole couplings", "method": {"name": "r²SCAN", "program": "dft", "known_error": "In our tests on 74 crystals, none a known magnet or with a U, 83 quadrupole couplings lay typically 10% from the measured ones, but small ones can be far off, and in four salts with nearly degenerate d orbitals Fe's Mössbauer splittings were mostly 1.6 to 3 times too large."}, "notes": ["The gradients are for atoms at rest. Vzz is the tensor's principal value of largest size. A coupling is the size of eQVzz/h, for the isotope's tabulated quadrupole moment Q (Stone, IAEA, INDC(NDS)-0833, 2021). A site's number counts its element's sites in the structure's order.", "Spin–orbit coupling is left out, which can move the gradients at and beside In. In our tests it moved some heavy elements' by next to nothing, and Bi's in Bi₂Se₃ by over half.", "The gradients are those of the magnetic state, whose order, uneven filling of the orbitals or slight distortion can give a site a gradient or an asymmetry that the structure's symmetry forbids. Where it makes a site's atoms differ, the largest is given. An NQR line leaves out the hyperfine field of that order, which would split it."], "caution": "Some of these results are doubtful; see the notes after them.", "structure": {"cell": {"a": 3.058, "c": 12.057}, "sites": [["V", "2g", 0, 0, 0.3653], ["V", "2h", "1/3", "2/3", 0.1933], ["In", "1a", 0, 0, 0], ["C", "2i", "2/3", "1/3", 0.2737], ["S", "1d", "1/3", "2/3", 0.5]], "relaxed_in": "r²SCAN", "starting_structure": "a calculated one from the Open Quantum Materials Database"}, "values": {"sites": {"V1": {"Vzz_1e21_V_per_m2": 0.63, "asymmetry": 0.0, "isotope": "51V", "quadrupole_coupling_size_MHz": 0.791, "highest_NQR_line_MHz": 0.17}, "V2": {"Vzz_1e21_V_per_m2": 1.56, "asymmetry": 0.0, "isotope": "51V", "quadrupole_coupling_size_MHz": 1.96, "highest_NQR_line_MHz": 0.42}, "In": {"Vzz_1e21_V_per_m2": -20.3, "asymmetry": 0.0, "Vzz_axis": "along c", "isotope": "115In", "quadrupole_coupling_size_MHz": 379, "highest_NQR_line_MHz": 63.1}, "C": {"Vzz_1e21_V_per_m2": 0.39, "asymmetry": 0.0}, "S": {"Vzz_1e21_V_per_m2": 1.9, "asymmetry": 0.0, "isotope": "33S", "quadrupole_coupling_size_MHz": 3.19, "highest_NQR_line_MHz": 1.6}}}, "ground_state": {"method": "r²SCAN", "program": "dft", "energy_above_hull_meV_per_atom": 64, "magnetic_order": "ferromagnetic", "kind_of_order_is_decided_in_this_method": false}, "notes_on_the_results": {"notes": ["By Löwdin's projections, In's p orbital along the axis of Vzz holds 1.03 electrons, and the two across it 0.67 each on average. These counts move charge from anions to cations, so they compare only between sites with like neighbours, and to about 0.03 electron. In our tests such counts followed large changes of a gradient, but not always those of about 10%.", "At V1, V2, C and S, a coarser mesh of k-points may change the gradient by up to a quarter, or by 0.04 × 10²¹ V/m² where it is small.", "The remaining notes are on the crystal's structure and ground state.", "The magnetic order is undecided, since the lowest states are too close to rank with confidence. DFT often gives a metal weak moments that the real one lacks, so this one's may not be real."]}, "run_times": {"this_property": ["r²SCAN single point with electric field gradients, 2 runs (8 atoms, spin-polarised): 2.1 min (5,103 k-points) and 2.3 min (2,646 k-points) on 16 vCPUs (AMD EPYC).", "r²SCAN single point (8 atoms, 1,024 k-points, spin-polarised): 2.5 min on 4 vCPUs (AMD EPYC).", "Together these used 80 vCPU-minutes."]}}